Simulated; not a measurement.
{"formula": "SrAgGa2Si", "space_group": "Imm2", "property": "relaxed structure and formation energy", "method": {"name": "r²SCAN", "program": "dft", "known_error": "On alloys and other crystals with few anions or none in our tests, it missed measured formation enthalpies by 0.05 eV per atom and volumes by 1.5% on average. Its competing phases and elements may have used any of our builds. Put on one zero, their energies agreed within 0.13 meV per atom in nine of ten, but about one magnetic run in fifty ended in another state."}, "notes": ["A learned potential took the relaxation's first steps, and DFT finished it. No distortion of lower symmetry was looked for, except any that an order of spins or orbitals brings, so the crystal may be unstable against one.", "The hull is built from a list of measured and predicted phases of these elements, in the same method. Most of those were relaxed by a learned potential and then loosely by DFT, which in a few left the potential's cell as it was.", "In our tests the cohesive energies of 22 transition metals missed by 0.4 eV per atom on average, and a compound carries its elements' errors in proportion.", "The states at the Fermi level are averaged over about 0.1 eV.", "A label such as Ga1 counts that element's sites, in the structure's order.", "The formation energy is relative to fcc Sr (ferromagnetic in r²SCAN, unlike the real metal; the moments lower that metal by about 8 meV per Sr atom), fcc Ag, α-Ga and diamond Si.", "Our list of phases has no other structure of this formula, so none was compared."], "structure": {"cell": {"a": 4.286, "b": 4.421, "c": 10.811}, "sites": [["Sr", "2a", 0, 0, 0], ["Ag", "2b", 0, 0.5, 0.256], ["Ga", "2a", 0, 0, 0.613], ["Ga", "2b", 0, 0.5, 0.748], ["Si", "2a", 0, 0, 0.3847]], "relaxed_in": "r²SCAN", "before_relaxation": {"source": "a calculated one from the Alexandria database", "space_group": "Imm2", "cell": {"a": 4.358, "b": 4.458, "c": 10.84}, "sites": [["Sr", "2a", 0, 0, 0], ["Ag", "2b", 0, 0.5, 0.2568], ["Ga", "2a", 0, 0, 0.6136], ["Ga", "2b", 0, 0.5, 0.7496], ["Si", "2a", 0, 0, 0.3852]]}}, "values": {"formation_energy_eV_per_atom": -0.377, "energy_above_hull_meV_per_atom": 22, "cohesive_energy_eV_per_atom": 3.38, "band_gap_eV": 0.0, "states_at_fermi_level_per_eV_per_atom": 0.22, "unenhanced_sommerfeld_coefficient_mJ_per_K2_per_mol_of_atoms": 0.52, "density_g_per_cm3": 5.88, "volume_Å3_per_atom": 20.49, "magnetic_order": "none", "dimensions_of_bonding": 3, "is_polar": true, "nearest_neighbours_Å": {"Ga–Si": 2.47, "Ag–Si": 2.61, "Sr–Ga": 3.31}, "neighbours": {"Sr": "8 Ga (4 at 3.31, 2 at 3.43 and 2 at 3.51 Å), 4 Si at 3.32 Å and 4 Ag (2 at 3.40 and 2 at 3.54 Å)", "Ag": "2 Si at 2.61 Å, 6 Ga (2 at 2.64 and 4 at 3.08 Å) and 4 Sr (2 at 3.40 and 2 at 3.54 Å)", "Ga1": "1 Si at 2.47 Å, 2 Ag at 2.64 Å, 2 Ga at 2.65 Å and 4 Sr at 3.31 Å", "Ga2": "2 Si at 2.60 Å, 2 Ga at 2.65 Å, 4 Ag at 3.08 Å and 4 Sr (2 at 3.43 and 2 at 3.51 Å)", "Si": "3 Ga (1 at 2.47 and 2 at 2.60 Å), 2 Ag at 2.61 Å and 4 Sr at 3.32 Å"}, "lowest_mixture_of_other_formulas": [{"formula": "SrGa4", "space_group": "I4/mmm", "share_of_atoms": 0.5, "formation_energy_eV_per_atom": -0.479, "structure_is_from": "the Materials Project"}, {"formula": "Sr2AgSi3", "space_group": "Fmmm", "share_of_atoms": 0.3, "formation_energy_eV_per_atom": -0.532, "structure_is_by_analogy": true}, {"formula": "Ag", "share_of_atoms": 0.15}, {"formula": "Si", "share_of_atoms": 0.05}], "energy_above_that_mixture_meV_per_atom": 22}, "notes_on_the_results": {"notes": ["No moments survive from a start with parallel spins."]}, "run_times": {"relaxation_and_ground_state": ["The learned potential PET-MAD, first guess at the structure, which DFT may not use (5 atoms): 12 s on 4 vCPUs (Intel Xeon).", "r²SCAN single point, 4 runs (5 atoms): from 8 s (96 k-points, spin-polarised) to 15 s (864 k-points) on 4 vCPUs (AMD EPYC), summing to 47 s.", "r²SCAN relaxation (5 atoms, 432 k-points, 5 steps): 12 s on 4 vCPUs (AMD EPYC).", "r²SCAN relaxation (5 atoms, 864 k-points, 5 steps): 13 s on 16 vCPUs (AMD EPYC).", "r²SCAN single point with band energies (5 atoms, 480 k-points, bands at 327 k-points): 22 s on 4 vCPUs (AMD EPYC).", "Together these used 9.7 vCPU-minutes."]}}